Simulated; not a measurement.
{"series": "Core levels after adsorption of HfCp(NMe2)3 on monoclinic HfO₂(001)", "what_changes": "how the surface is ended", "about": "These values are gathered from the members' own records, and the series may have further members that aren't given here. A pair of members is compared in the methods that have both. The methods disagree on it if two put it in opposite orders, each by more than any stated margin, and it's otherwise too close to tell if one is within that margin. Signs are counted likewise. A percentage is null where the mean size is within the margin. Agreement between methods doesn't show that they're right.", "quantities": [{"quantity": "Hf 4f7/2 binding energy from the clean face's vacuum level, in eV", "methods_and_checks": ["Plane-wave PAW DFT in VASP 6.6.1, as the difference of total energies with and without a core hole, corrected on a surface for the hole's periodic images. Each functional takes the same structure, which r²SCAN+rVV10 in our DFT code relaxed, mostly from a learned potential's proposal. Each element's binding energies are tied to one measured line, so the functionals' agreement on their size shows little, and it's their changes between members that test them. The runs have a frozen core, and on our test molecules r²SCAN's 2p shifts of Al, Si, P and S were on average 6 to 7% larger than all-electron PySCF's, by up to 0.6 eV, and some metals' were off by as large a share or more. A small shift whose initial- and final-state parts nearly cancel can be off by a larger one. A member with unlike atoms of an element gives the sort that its note names. Unless the quantity names an element, that atom can be of another element from one member to the next, as the one that binds comes first. Outside metals each face has its own zero, its vacuum level, so a change of binding energy between faces includes that of their potentials, and spectra wouldn't show it as it stands. Members can differ in their site and coverage, and their own records have the known errors."], "members": [{"member": "bare monoclinic HfO₂(001)", "note": "4f7/2 of Hf in HfCp(NMe2)3, bonded to 3 N and 5 C, and to 2 O of the surface; its own record has a doubt; its sort is unchecked against measurements", "r²SCAN": 21.36, "HSE06": 21.3, "PBEsol": 21.05}, {"member": "fluorinated monoclinic HfO₂(001), with 7.6 bridging F per nm²", "note": "4f7/2 of Hf in HfCp(NMe2)3, bonded to 3 N and 5 C, and to O and F of the surface; its sort is unchecked against measurements", "r²SCAN": 22.05, "HSE06": 22.06, "PBEsol": 21.71}, {"member": "hydroxylated monoclinic HfO₂(001), with 7.6 bridging OH per nm²", "note": "4f7/2 of Hf in HfCp(NMe2)3, bonded to 3 N and 2 C, and to 2 O of the surface; its own record has a doubt; its sort is unchecked against measurements", "r²SCAN": 20.7, "HSE06": 20.71, "PBEsol": 20.36}], "agreement": {"margin": 0.1, "all methods": {"on_each_member's_sign": {"agree": 3, "disagree": 0}, "on_each_pair's_order": {"agree": 3, "disagree": 0}}, "HSE06 against r²SCAN": {"on_each_member's_sign": {"agree": 3, "disagree": 0}, "on_each_pair's_order": {"agree": 3, "disagree": 0}, "mean_difference": -0.0133, "mean_absolute_difference_as_percent_of_the_mean_size": 0.1, "mean_absolute_difference_in_changes_between_members_as_percent_of_their_mean_size": 5.2}, "PBEsol against r²SCAN": {"on_each_member's_sign": {"agree": 3, "disagree": 0}, "on_each_pair's_order": {"agree": 3, "disagree": 0}, "mean_difference": -0.33, "mean_absolute_difference_as_percent_of_the_mean_size": 1.5, "mean_absolute_difference_in_changes_between_members_as_percent_of_their_mean_size": 2.2}}}, {"quantity": "shift from free HfCp(NMe2)3's Hf bonded to 3 N and 5 C, in eV", "methods_and_checks": ["Plane-wave PAW DFT in VASP 6.6.1, as the difference of total energies with and without a core hole, corrected on a surface for the hole's periodic images. Each functional takes the same structure, which r²SCAN+rVV10 in our DFT code relaxed, mostly from a learned potential's proposal. Each element's binding energies are tied to one measured line, so the functionals' agreement on their size shows little, and it's their changes between members that test them. The runs have a frozen core, and on our test molecules r²SCAN's 2p shifts of Al, Si, P and S were on average 6 to 7% larger than all-electron PySCF's, by up to 0.6 eV, and some metals' were off by as large a share or more. A small shift whose initial- and final-state parts nearly cancel can be off by a larger one. A member with unlike atoms of an element gives the sort that its note names. Unless the quantity names an element, that atom can be of another element from one member to the next, as the one that binds comes first. Outside metals each face has its own zero, its vacuum level, so a change of binding energy between faces includes that of their potentials, and spectra wouldn't show it as it stands. Members can differ in their site and coverage, and their own records have the known errors."], "members": [{"member": "bare monoclinic HfO₂(001)", "note": "4f7/2 of Hf in HfCp(NMe2)3, bonded to 3 N and 5 C, and to 2 O of the surface; counted from free HfCp(NMe2)3's Hf bonded to 3 N and 5 C; its own record has a doubt; its sort is unchecked against measurements", "r²SCAN": 0.91, "HSE06": 0.91, "PBEsol": 0.88}, {"member": "fluorinated monoclinic HfO₂(001), with 7.6 bridging F per nm²", "note": "4f7/2 of Hf in HfCp(NMe2)3, bonded to 3 N and 5 C, and to O and F of the surface; counted from free HfCp(NMe2)3's Hf bonded to 3 N and 5 C; its sort is unchecked against measurements", "r²SCAN": 1.61, "HSE06": 1.68, "PBEsol": 1.54}, {"member": "hydroxylated monoclinic HfO₂(001), with 7.6 bridging OH per nm²", "note": "4f7/2 of Hf in HfCp(NMe2)3, bonded to 3 N and 2 C, and to 2 O of the surface; counted from free HfCp(NMe2)3's Hf bonded to 3 N and 5 C; its own record has a doubt; its sort is unchecked against measurements", "r²SCAN": 0.25, "HSE06": 0.33, "PBEsol": 0.19}], "agreement": {"margin": 0.1, "all methods": {"on_each_member's_sign": {"agree": 3, "disagree": 0}, "on_each_pair's_order": {"agree": 3, "disagree": 0}}, "HSE06 against r²SCAN": {"on_each_member's_sign": {"agree": 3, "disagree": 0}, "on_each_pair's_order": {"agree": 3, "disagree": 0}, "mean_difference": 0.05, "mean_absolute_difference_as_percent_of_the_mean_size": 5.4, "mean_absolute_difference_in_changes_between_members_as_percent_of_their_mean_size": 5.9}, "PBEsol against r²SCAN": {"on_each_member's_sign": {"agree": 3, "disagree": 0}, "on_each_pair's_order": {"agree": 3, "disagree": 0}, "mean_difference": -0.0533, "mean_absolute_difference_as_percent_of_the_mean_size": 5.8, "mean_absolute_difference_in_changes_between_members_as_percent_of_their_mean_size": 2.9}}}, {"quantity": "N 1s binding energy from the clean face's vacuum level, in eV", "methods_and_checks": ["Plane-wave PAW DFT in VASP 6.6.1, as the difference of total energies with and without a core hole, corrected on a surface for the hole's periodic images. Each functional takes the same structure, which r²SCAN+rVV10 in our DFT code relaxed, mostly from a learned potential's proposal. Each element's binding energies are tied to one measured line, so the functionals' agreement on their size shows little, and it's their changes between members that test them. The runs have a frozen core, and on our test molecules r²SCAN's 2p shifts of Al, Si, P and S were on average 6 to 7% larger than all-electron PySCF's, by up to 0.6 eV, and some metals' were off by as large a share or more. A small shift whose initial- and final-state parts nearly cancel can be off by a larger one. A member with unlike atoms of an element gives the sort that its note names. Unless the quantity names an element, that atom can be of another element from one member to the next, as the one that binds comes first. Outside metals each face has its own zero, its vacuum level, so a change of binding energy between faces includes that of their potentials, and spectra wouldn't show it as it stands. Members can differ in their site and coverage, and their own records have the known errors."], "members": [{"member": "bare monoclinic HfO₂(001)", "note": "1s of N in HfCp(NMe2)3, bonded to 2 C and Hf, and to Hf of the surface; the mean of 1 at 403.20 and 1 at 403.59 in r²SCAN; its own record has a doubt; its sort is unchecked against measurements", "r²SCAN": 403.39, "HSE06": 403.48, "PBEsol": 403.56}, {"member": "fluorinated monoclinic HfO₂(001), with 7.6 bridging F per nm²", "note": "1s of N in HfCp(NMe2)3, bonded to 2 C and Hf, and to Hf of the surface; its sort is unchecked against measurements", "r²SCAN": 403.42, "HSE06": 403.55, "PBEsol": 403.58}, {"member": "hydroxylated monoclinic HfO₂(001), with 7.6 bridging OH per nm²", "note": "1s of N in HfCp(NMe2)3, bonded to 2 C and Hf, and to Hf of the surface; its own record has a doubt; its sort is unchecked against measurements", "r²SCAN": 402.57, "HSE06": 402.67, "PBEsol": 402.73}], "agreement": {"margin": 0.1, "all methods": {"on_each_member's_sign": {"agree": 3, "disagree": 0}, "on_each_pair's_order": {"agree": 2, "disagree": 0, "too_close_to_tell": 1}}, "HSE06 against r²SCAN": {"on_each_member's_sign": {"agree": 3, "disagree": 0}, "on_each_pair's_order": {"agree": 2, "disagree": 0, "too_close_to_tell": 1}, "mean_difference": 0.107, "mean_absolute_difference_as_percent_of_the_mean_size": 0.0, "mean_absolute_difference_in_changes_between_members_as_percent_of_their_mean_size": 4.7}, "PBEsol against r²SCAN": {"on_each_member's_sign": {"agree": 3, "disagree": 0}, "on_each_pair's_order": {"agree": 2, "disagree": 0, "too_close_to_tell": 1}, "mean_difference": 0.163, "mean_absolute_difference_as_percent_of_the_mean_size": 0.0, "mean_absolute_difference_in_changes_between_members_as_percent_of_their_mean_size": 1.2}}}, {"quantity": "shift from free HfCp(NMe2)3's N bonded to 2 C and Hf, in eV", "methods_and_checks": ["Plane-wave PAW DFT in VASP 6.6.1, as the difference of total energies with and without a core hole, corrected on a surface for the hole's periodic images. Each functional takes the same structure, which r²SCAN+rVV10 in our DFT code relaxed, mostly from a learned potential's proposal. Each element's binding energies are tied to one measured line, so the functionals' agreement on their size shows little, and it's their changes between members that test them. The runs have a frozen core, and on our test molecules r²SCAN's 2p shifts of Al, Si, P and S were on average 6 to 7% larger than all-electron PySCF's, by up to 0.6 eV, and some metals' were off by as large a share or more. A small shift whose initial- and final-state parts nearly cancel can be off by a larger one. A member with unlike atoms of an element gives the sort that its note names. Unless the quantity names an element, that atom can be of another element from one member to the next, as the one that binds comes first. Outside metals each face has its own zero, its vacuum level, so a change of binding energy between faces includes that of their potentials, and spectra wouldn't show it as it stands. Members can differ in their site and coverage, and their own records have the known errors."], "members": [{"member": "bare monoclinic HfO₂(001)", "note": "1s of N in HfCp(NMe2)3, bonded to 2 C and Hf, and to Hf of the surface; the mean of 1 at 0.32 and 1 at 0.71 in r²SCAN; counted from free HfCp(NMe2)3's N bonded to 2 C and Hf (the mean of 3 such atoms, at 402.88 eV in r²SCAN, which lie from 402.71 to 402.98); its own record has a doubt; its sort is unchecked against measurements", "r²SCAN": 0.52, "HSE06": 0.6, "PBEsol": 0.49}, {"member": "fluorinated monoclinic HfO₂(001), with 7.6 bridging F per nm²", "note": "1s of N in HfCp(NMe2)3, bonded to 2 C and Hf, and to Hf of the surface; counted from free HfCp(NMe2)3's N bonded to 2 C and Hf (the mean of 3 such atoms, at 402.88 eV in r²SCAN, which lie from 402.71 to 402.98); its sort is unchecked against measurements", "r²SCAN": 0.55, "HSE06": 0.67, "PBEsol": 0.5}, {"member": "hydroxylated monoclinic HfO₂(001), with 7.6 bridging OH per nm²", "note": "1s of N in HfCp(NMe2)3, bonded to 2 C and Hf, and to Hf of the surface; counted from free HfCp(NMe2)3's N bonded to 2 C and Hf (the mean of 3 such atoms, at 402.88 eV in r²SCAN, which lie from 402.71 to 402.98); its own record has a doubt; its sort is unchecked against measurements", "HSE06": -0.2, "PBEsol": -0.35}]}, {"quantity": "C 1s binding energy from the clean face's vacuum level, in eV", "methods_and_checks": ["Plane-wave PAW DFT in VASP 6.6.1, as the difference of total energies with and without a core hole, corrected on a surface for the hole's periodic images. Each functional takes the same structure, which r²SCAN+rVV10 in our DFT code relaxed, mostly from a learned potential's proposal. Each element's binding energies are tied to one measured line, so the functionals' agreement on their size shows little, and it's their changes between members that test them. The runs have a frozen core, and on our test molecules r²SCAN's 2p shifts of Al, Si, P and S were on average 6 to 7% larger than all-electron PySCF's, by up to 0.6 eV, and some metals' were off by as large a share or more. A small shift whose initial- and final-state parts nearly cancel can be off by a larger one. A member with unlike atoms of an element gives the sort that its note names. Unless the quantity names an element, that atom can be of another element from one member to the next, as the one that binds comes first. Outside metals each face has its own zero, its vacuum level, so a change of binding energy between faces includes that of their potentials, and spectra wouldn't show it as it stands. Members can differ in their site and coverage, and their own records have the known errors."], "members": [{"member": "bare monoclinic HfO₂(001)", "note": "1s of C in HfCp(NMe2)3, bonded to 3 H and N; its own record has a doubt; its sort is unchecked against measurements", "r²SCAN": 290.5, "HSE06": 290.51, "PBEsol": 290.54}, {"member": "fluorinated monoclinic HfO₂(001), with 7.6 bridging F per nm²", "note": "1s of C in HfCp(NMe2)3, bonded to 3 H and N; its sort is unchecked against measurements", "r²SCAN": 290.68, "HSE06": 290.73, "PBEsol": 290.67}, {"member": "hydroxylated monoclinic HfO₂(001), with 7.6 bridging OH per nm²", "note": "1s of C in HfCp(NMe2)3, bonded to H, 2 C and Hf, and to Hf of the surface; its own record has a doubt; its sort is unchecked against measurements", "r²SCAN": 288.67, "HSE06": 288.75, "PBEsol": 288.75}]}, {"quantity": "shift from free HfCp(NMe2)3's C bonded to 3 H and N, in eV", "methods_and_checks": ["Plane-wave PAW DFT in VASP 6.6.1, as the difference of total energies with and without a core hole, corrected on a surface for the hole's periodic images. Each functional takes the same structure, which r²SCAN+rVV10 in our DFT code relaxed, mostly from a learned potential's proposal. Each element's binding energies are tied to one measured line, so the functionals' agreement on their size shows little, and it's their changes between members that test them. The runs have a frozen core, and on our test molecules r²SCAN's 2p shifts of Al, Si, P and S were on average 6 to 7% larger than all-electron PySCF's, by up to 0.6 eV, and some metals' were off by as large a share or more. A small shift whose initial- and final-state parts nearly cancel can be off by a larger one. A member with unlike atoms of an element gives the sort that its note names. Unless the quantity names an element, that atom can be of another element from one member to the next, as the one that binds comes first. Outside metals each face has its own zero, its vacuum level, so a change of binding energy between faces includes that of their potentials, and spectra wouldn't show it as it stands. Members can differ in their site and coverage, and their own records have the known errors."], "members": [{"member": "bare monoclinic HfO₂(001)", "note": "1s of C in HfCp(NMe2)3, bonded to 3 H and N; counted from free HfCp(NMe2)3's C bonded to 3 H and N; its own record has a doubt; its sort is unchecked against measurements", "r²SCAN": -0.25, "HSE06": -0.26, "PBEsol": -0.19}, {"member": "fluorinated monoclinic HfO₂(001), with 7.6 bridging F per nm²", "note": "1s of C in HfCp(NMe2)3, bonded to 3 H and N; counted from free HfCp(NMe2)3's C bonded to 3 H and N; its sort is unchecked against measurements", "r²SCAN": -0.07, "HSE06": -0.03, "PBEsol": -0.06}, {"member": "hydroxylated monoclinic HfO₂(001), with 7.6 bridging OH per nm²", "note": "1s of C in HfCp(NMe2)3, bonded to 3 H and N; counted from free HfCp(NMe2)3's C bonded to 3 H and N; its own record has a doubt; its sort is unchecked against measurements", "r²SCAN": -0.55, "HSE06": -0.55, "PBEsol": -0.53}], "agreement": {"margin": 0.1, "all methods": {"on_each_member's_sign": {"agree": 2, "disagree": 0, "too_close_to_tell": 1}, "on_each_pair's_order": {"agree": 3, "disagree": 0}}, "HSE06 against r²SCAN": {"on_each_member's_sign": {"agree": 2, "disagree": 0, "too_close_to_tell": 1}, "on_each_pair's_order": {"agree": 3, "disagree": 0}, "mean_difference": 0.01, "mean_absolute_difference_as_percent_of_the_mean_size": 5.7, "mean_absolute_difference_in_changes_between_members_as_percent_of_their_mean_size": 10.4}, "PBEsol against r²SCAN": {"on_each_member's_sign": {"agree": 2, "disagree": 0, "too_close_to_tell": 1}, "on_each_pair's_order": {"agree": 3, "disagree": 0}, "mean_difference": 0.03, "mean_absolute_difference_as_percent_of_the_mean_size": 10.3, "mean_absolute_difference_in_changes_between_members_as_percent_of_their_mean_size": 10.4}}}, {"quantity": "shift from free HfCp(NMe2)3's C bonded to H, 2 C and Hf, in eV", "methods_and_checks": ["Plane-wave PAW DFT in VASP 6.6.1, as the difference of total energies with and without a core hole, corrected on a surface for the hole's periodic images. Each functional takes the same structure, which r²SCAN+rVV10 in our DFT code relaxed, mostly from a learned potential's proposal. Each element's binding energies are tied to one measured line, so the functionals' agreement on their size shows little, and it's their changes between members that test them. The runs have a frozen core, and on our test molecules r²SCAN's 2p shifts of Al, Si, P and S were on average 6 to 7% larger than all-electron PySCF's, by up to 0.6 eV, and some metals' were off by as large a share or more. A small shift whose initial- and final-state parts nearly cancel can be off by a larger one. A member with unlike atoms of an element gives the sort that its note names. Unless the quantity names an element, that atom can be of another element from one member to the next, as the one that binds comes first. Outside metals each face has its own zero, its vacuum level, so a change of binding energy between faces includes that of their potentials, and spectra wouldn't show it as it stands. Members can differ in their site and coverage, and their own records have the known errors."], "members": [{"member": "bare monoclinic HfO₂(001)", "note": "1s of C in HfCp(NMe2)3, bonded to H, 2 C and Hf; counted from free HfCp(NMe2)3's C bonded to H, 2 C and Hf; its own record has a doubt; its sort is unchecked against measurements", "r²SCAN": -0.32, "HSE06": -0.35, "PBEsol": -0.29}, {"member": "fluorinated monoclinic HfO₂(001), with 7.6 bridging F per nm²", "note": "1s of C in HfCp(NMe2)3, bonded to H, 2 C and Hf; counted from free HfCp(NMe2)3's C bonded to H, 2 C and Hf; its sort is unchecked against measurements", "HSE06": 0.16, "PBEsol": 0.12}, {"member": "hydroxylated monoclinic HfO₂(001), with 7.6 bridging OH per nm²", "note": "1s of C in HfCp(NMe2)3, bonded to H, 2 C and Hf, and to Hf of the surface; counted from free HfCp(NMe2)3's C bonded to H, 2 C and Hf; its own record has a doubt; its sort is unchecked against measurements", "r²SCAN": -1.24, "HSE06": -1.26, "PBEsol": -1.21}]}, {"quantity": "shift from the substrate's own line, of a surface atom that the species has changed, in eV", "methods_and_checks": ["Plane-wave PAW DFT in VASP 6.6.1, as the difference of total energies with and without a core hole, corrected on a surface for the hole's periodic images. Each functional takes the same structure, which r²SCAN+rVV10 in our DFT code relaxed, mostly from a learned potential's proposal. Each element's binding energies are tied to one measured line, so the functionals' agreement on their size shows little, and it's their changes between members that test them. The runs have a frozen core, and on our test molecules r²SCAN's 2p shifts of Al, Si, P and S were on average 6 to 7% larger than all-electron PySCF's, by up to 0.6 eV, and some metals' were off by as large a share or more. A small shift whose initial- and final-state parts nearly cancel can be off by a larger one. A member with unlike atoms of an element gives the sort that its note names. Unless the quantity names an element, that atom can be of another element from one member to the next, as the one that binds comes first. Outside metals each face has its own zero, its vacuum level, so a change of binding energy between faces includes that of their potentials, and spectra wouldn't show it as it stands. Members can differ in their site and coverage, and their own records have the known errors."], "members": [{"member": "bare monoclinic HfO₂(001)", "note": "4f7/2 of surface Hf bonded to 4 O, and to N of the species; its own record has a doubt; its sort is unchecked against measurements. Its energy was slow to settle, probably as electrons drifted into a level that the hole pulls down, so every functional's value may include some or all of that transfer.", "HSE06": -0.07, "PBEsol": -0.09}, {"member": "fluorinated monoclinic HfO₂(001), with 7.6 bridging F per nm²", "note": "4f7/2 of surface Hf bonded to 4 O and 2 F, and to N of the species; its sort is unchecked against measurements", "r²SCAN": -0.05, "HSE06": -0.02, "PBEsol": -0.03}, {"member": "hydroxylated monoclinic HfO₂(001), with 7.6 bridging OH per nm²", "note": "4f7/2 of surface Hf bonded to 6 O, and to N of the species; its own record has a doubt; its sort is unchecked against measurements", "r²SCAN": 0.04, "HSE06": 0.07, "PBEsol": 0.02}]}]}